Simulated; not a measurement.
{"formula": "TlHgUBr6", "space_group": "P-31c", "property": "magnetic ground state among collinear orders", "method": {"name": "r²SCAN+U (U = 1 eV on uranium)", "program": "dft", "known_error": "On oxides and halides of Ce and uranium we have tested it on only two measured magnets, which are too few to give its error."}, "notes": ["The moments are spins alone, and a site's is that within a sphere whose radius is about 0.4 of its atom's shortest bond.", "The values with spin–orbit coupling rest on a further run, with no atom moved and the spins started along c. All the others leave it out. A small change in an actinide's spin doesn't show that the coupling matters little.", "The moments on uranium are the spins alone, without the orbital moment, which opposes the spin and is usually as large or larger. The real moments on uranium, and their order, may be quite different, or they may vanish.", "In our tests on UO₂, CeO₂ and CeF₃, the gap in r²SCAN+U was about 1 to 3 eV too narrow (against the measured gaps in Chen and Kaltsoyannis, J. Phys. Chem. C 126, 11426, 2022; Lukens et al., Chemical Science, 2023; and Itoh et al., Journal of Luminescence, 2009).", "With spin–orbit coupling a gap in r²SCAN+U is usually too narrow, so it needn't be nearer the real one than the gap without."], "caution": "Some of these results are doubtful; see the notes after them.", "structure": {"cell": {"a": 8.147, "c": 13.284}, "sites": [["Tl", "2c", "1/3", "2/3", 0.25], ["Hg", "2b", 0, 0, 0], ["U", "2d", "2/3", "1/3", 0.25], ["Br", "12i", 0.0578, 0.3992, 0.6325]], "relaxed_in": "r²SCAN+U (U = 1 eV on uranium)", "starting_structure": "a calculated one from the Alexandria database"}, "values": {"magnetic_order": "antiferromagnetic", "kind_of_order_is_decided_in_this_method": true, "net_moment_μB_per_formula_unit": 0.0, "site_moments_μB": {"U": [1.35, -1.35], "Br": [0.05, -0.05]}, "with_spin_orbit": {"sizes_of_spin_moments_μB": {"U": 1.21}}, "without_it_on_the_same_k_points": {"sizes_of_spin_moments_μB": {"U": 1.35}}, "list_of_orders": [{"order": "the ground state's order (spins opposed in 1/3 of the U–U pairs at 8.14 Å)", "energy_meV_per_magnetic_atom": -3.4}, {"order": "spins opposed in half of the U–U pairs at 8.14 Å", "energy_meV_per_magnetic_atom": -2.4}, {"order": "spins opposed in all of the U–U pairs at 8.14 Å", "energy_meV_per_magnetic_atom": -1.8}, {"order": "spins opposed in 2/3 of the U–U pairs at 8.14 Å", "energy_meV_per_magnetic_atom": -1.5}, {"order": "parallel spins", "energy_meV_per_magnetic_atom": 0}]}, "ground_state": {"method": "r²SCAN+U", "program": "dft", "energy_above_hull_meV_per_atom": 130}, "notes_on_the_results": {"notes": ["By their coarse meshes of k-points, the list's energies can be several meV off.", "Spins are opposed in half of the U–U pairs at 8.14 Å and in all at 11.52 Å. The spins form (100) layers 2.4 to 4.7 Å apart, two up and two down. With its spins parallel, the net moment is 1.00 μB per formula unit, which counts the spin outside the spheres too.", "This is the lowest state found from 11 collinear starts. The list's distances and energies, per U, are from rougher runs with fewer k-points, on the structure relaxed from parallel spins. With the full k-points, and relaxed only where that promised a gain, this state lies 3.4 meV per U below parallel spins. Relaxing this order promised next to no gain, so its structure is the one to which the parallel start relaxed. The list leaves out the state without moments, which lies at +957.", "The electrons with a U may settle in several states, and this is the lowest that a search found in this cell.", "The ground state's band edges weren't searched for again with spin–orbit coupling, so its gap with that may be too wide."]}}